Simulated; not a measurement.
{"formula": "Cu2ZnMnS4", "space_group": "I-42m", "property": "optical response and colour of a metal", "method": {"name": "r²SCAN", "program": "dft", "known_error": "In our tests on 21 metals, its reflectance near 633 nm missed the measured one by 4 percentage points in the median, but by 19 to 28 in copper, TiN and AuAl₂, and in an earlier test by 38 in VN."}, "notes": ["The spectrum is that of independent particles, without local fields or spin–orbit coupling. The free electrons' damping isn't calculated, but taken as 0.1 eV. The transitions between bands are smeared by 0.1 eV, and their lifetimes, which would smooth peaks and dips, are left out.", "A reflectance is a flat surface's at normal incidence, and the colour is that of its mirror reflection in daylight. They and ε are means over polarisations. The film is free-standing and has that mean ε, and the sunlight is AM1.5G. The sphere is far smaller than the wavelength, and a value for a range is a mean over photon energy. The dip is the lowest clear local minimum from 390 to 750 nm, and its place is only rough.", "r²SCAN puts the filled d bands of Cu too high, so any transitions from them begin too low, in a true metal by some tenths of an eV. These are the figures of the magnetic order that is given, and can change much with that order. The plasma energy and colour can be far off if the moments are false.", "The lowest plasmon is taken as the first energy at which ε₁ rises through zero with an ε₂ under 2, or under 5 if that zero is sharp. The strongest peak of energy loss can lie far higher.", "The remaining notes are on the crystal's structure and ground state.", "Without a U, r²SCAN can turn an insulating sulfide or selenide with moments into a metal, as r²SCAN did GaV₄S₈ in our tests, though most such metals had no gap in HSE06 either.", "r²SCAN can give a metal moments that are too large, or that the real one lacks, and can choose the wrong order."], "caution": "The crystal's structure or ground state is in some doubt; see the notes after the results.", "values": {"unscreened_plasma_energy_of_free_electrons_eV": 2.5, "least_unscreened_plasma_energy_over_polarisations_eV": 2.42, "polarisation_of_plasmon_and_onset": "none, as they are those of the mean ε", "lowest_plasmon_eV": 1.71, "interband_onset_eV": null, "width_of_clear_window_above_plasmon_eV": 0.67, "reflectance_percent": {"450 nm": 22, "550 nm": 12, "633 nm": 4, "650 nm": 3}, "permittivity_at_633_nm": {"ε1": 2.2, "ε2": 0.58}, "dip_in_reflectance": {"wavelength_nm": 670, "reflectance_percent": 2}, "interband_ε2": {"0.5 eV": 57, "0.75 eV": 14, "1 eV": 4.7, "1.25 eV": 2.2, "1.5 eV": 1.1, "2 eV": 0.53, "3 eV": 3.9, "5 eV": 3.0}, "colour_CIELAB": {"L*": 40, "a*": -5, "b*": -22, "C*": 23}, "sunlight_absorbed_by_an_opaque_piece_percent": 58, "daylight_through_a_10_nm_film_percent": 88, "width_of_hyperbolic_range_eV": 0.0, "absorption_of_a_small_sphere_in_water_um2_per_um3": {"400 to 700 nm": 6.5, "700 to 1350 nm": 30}, "mean_interband_ε2_from_800_to_2500_nm": 11}, "structure": {"cell": {"a": 5.303, "c": 10.574}, "sites": [["Cu", "4d", 0, 0.5, 0.25], ["Zn", "2a", 0, 0, 0], ["Mn", "2b", 0, 0, 0.5], ["S", "8i", 0.2482, 0.2482, 0.3712]], "relaxed_in": "r²SCAN", "starting_structure": "a calculated one from the Alexandria database"}, "ground_state": {"method": "r²SCAN", "program": "dft", "energy_above_hull_meV_per_atom": 33, "magnetic_order": "ferrimagnetic"}, "notes_on_the_results": {"notes": ["The free electrons' plasma energy is 2.50 eV (2.4 across c and 2.6 along c). With the transitions between bands, the lowest plasmon lies at 1.71 eV, where the mean ε₁ rises through zero and ε₂, with the free electrons' part, is 0.79. By axis, the lowest plasmons are: 1.72 eV across c and 1.68 eV along c.", "Up to 8 eV, the mean ε₂ of the transitions between bands has a local peak of 5.7 at 3.3 eV. It is already over 1 at 0.3 eV, the lowest energy that is looked at, so no onset is given. But it falls under 1 higher up. Counting only energies below 5 eV, it stays there longest from 1.54 eV, and that stretch ends at 2.38 eV. It stays under 1 from the plasmon up to 2.38 eV, which is a clear window of 0.67 eV.", "Between 0.5 and 5 eV, a small sphere of it in water absorbs with its most prominent peak at 1.44 eV, where its cross-section for each volume is 98 μm² per μm³ and ε is −3.4 + 1.4i for the polarisation that absorbs most. The sphere's plasmon needs ε₁ near −3.5 and a small ε₂.", "The remaining notes are on the crystal's structure and ground state.", "The Mn ions lie on a symmetry axis and, by a rough count from the net moment, may have their d level partly filled. Uniform strains that split it led to no clearly lower state, but no run started from a Jahn–Teller distortion that alternates from ion to ion. So r²SCAN could have missed a gap that needs such a distortion, or an order of the orbitals or charges."]}, "run_times": {"this_property": ["r²SCAN single point with independent-particle optics (8 atoms, 600 k-points, 49 empty bands, spin-polarised): 32 min on 4 vCPUs (AMD EPYC)."]}}